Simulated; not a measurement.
{"formula": "Y2Si2O7", "space_group": "C2/m", "property": "quasiparticle band gap", "method": {"name": "G₀W₀ from r²SCAN, without phonons or spin–orbit coupling, but for the values that name the coupling", "program": "dft", "known_error": "In our tests on 11 crystals to which it gave over 7 eV, G₀W₀ from r²SCAN missed the measured band gap by 0.45 eV on average and by up to 0.9, and was too wide in all five oxides and too narrow in three of four fluorides."}, "notes": ["For the gap with spin–orbit coupling, each band edge is moved as the coupling moves it in r²SCAN.", "Excitons absorb light below this gap: by some tens of meV in a covalent semiconductor, by up to several tenths of an eV in an oxide, and by 1 to 4 eV where molecular ions or separate groups, such as NO₂⁻ or VO₄³⁻, hold them.", "The DFT code gives the quasiparticle levels, and our own scripts extrapolate them in plane waves and k-points and interpolate them onto a denser mesh of k-points."], "caution": "Some of these results are doubtful; see the notes after them.", "values": {"band_gap_eV": 7.64, "gap_type": "direct, or nearly so", "valence_top_at": "Γ", "conduction_bottom_at": "Γ", "least_direct_gap_eV": 7.64, "numerical_error_eV": 0.1, "quasiparticle_weight_at_valence_top": 0.8, "quasiparticle_weight_at_conduction_bottom": 0.86, "gap_between_the_same_states_in_r²SCAN_eV": 5.45, "gap_between_the_same_states_with_bare_exchange_eV": 15.0, "band_gap_with_spin_orbit_eV": 7.64, "least_direct_gap_with_spin_orbit_eV": 7.64}, "structure": {"cell": {"a": 6.884, "b": 8.992, "c": 4.733, "beta": 101.81}, "sites": [["Y", "4g", 0, 0.3066, 0], ["Si", "4i", 0.2178, 0, 0.4127], ["O", "2c", 0, 0, 0.5], ["O", "4i", 0.3798, 0, 0.7143], ["O", "8j", 0.2357, 0.1489, 0.2224]], "relaxed_in": "r²SCAN", "starting_structure": "a measured one from the Crystallography Open Database"}, "ground_state": {"method": "r²SCAN", "program": "dft", "energy_above_hull_meV_per_atom": 0, "band_gap_eV": 5.45, "magnetic_order": "none"}, "notes_on_the_results": {"notes": ["Other k-points, in another valley or along a flat band, lie so near an edge in energy that whether the gap is direct is too close to tell.", "On 36 k-points, with the screening and the empty bands cut off at 100 eV, G₀W₀'s gap is an unconverged 7.01 eV. Extrapolating the mesh, from 16 and 36 points, changes that by −0.01 eV. Extrapolating the basis, by runs with harder PAW files and cutoffs of up to 260 eV on a coarser mesh, and by a remainder that is fitted to higher cutoffs in small cells, changes it by +0.64 eV. The numerical error is about ±0.10 eV, mostly from the basis.", "Spin–orbit coupling changes r²SCAN's gap by under 0.02 eV."]}, "run_times": {"this_property": ["G₀W₀@r²SCAN quasiparticle energies with their ground state, 6 runs (11 atoms): from 9 s (3 k-points, 362 bands, 100 eV screening cutoff) to 3.8 min (36 k-points, 362 bands, 100 eV screening cutoff) on 4 vCPUs (AMD EPYC), summing to 8.4 min.", "r²SCAN single point with band energies (11 atoms, 75 k-points, bands at 16 k-points): 4 s on 4 vCPUs (AMD EPYC).", "r²SCAN+SOC single point with band energies (11 atoms, 75 k-points, with a search for the band edges): 41 s on 16 vCPUs (Intel Xeon).", "Together these used 45 vCPU-minutes."]}}